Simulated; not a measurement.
{"formula": "HfMo2O8", "space_group": "C2/c", "property": "dielectric response", "method": {"name": "r²SCAN perturbation theory, at 0 K", "program": "dft", "known_error": "In our tests against measurements, in r²SCAN, electronic permittivities under 5, in transition metals' compounds, were typically 10% off (4 crystals), and static ones under 20 were 4% off (85, mostly measured at room temperature)."}, "notes": ["The indices and the reflectance, at normal incidence, hold well below the gap and above the vibrations, and the polarisability is by Clausius and Mossotti's relation. A single permittivity is a mean over directions, and the single index and the reflectance follow from the mean electronic permittivity. The principal indices are listed lowest first, and the birefringence is their spread.", "Tensors have x along a and y in the plane of a and b, and a Born tensor is that of the atom at its site's listed position, with a row for each direction of the field. An element's sites are numbered in the structure's order.", "The listed frequencies are harmonic, at Γ and transverse, with each degenerate set given once. Stability away from Γ wasn't calculated.", "The values leave out spin–orbit coupling.", "The remaining notes are on the crystal's structure and ground state.", "In a wide-gap oxide of Ti, V, Nb, Ta, Mo or W, the gap in r²SCAN is typically 0 to 15% below the measured edge of absorption, by our tests."], "structure": {"cell": {"a": 11.455, "b": 7.881, "c": 7.444, "beta": 122.29}, "sites": [["Hf", "4e", 0, 0.0192, 0.25], ["Mo", "8f", 0.2179, 0.2781, 0.7577], ["O", "8f", 0.093, 0.1127, 0.5799], ["O", "8f", 0.1334, 0.4629, 0.6639], ["O", "8f", 0.1451, 0.2034, 0.2872], ["O", "8f", 0.1533, 0.1644, 0.9381]], "relaxed_in": "r²SCAN", "starting_structure": "a calculated one from the Materials Project"}, "values": {"static_permittivity": 12.7, "electronic_permittivity": 4.47, "ionic_permittivity": 8.26, "refractive_index": 2.11, "principal_refractive_indices": [2.085, 2.108, 2.15], "birefringence": 0.065, "reflectance_below_the_gap": 0.128, "electronic_polarisability_Å3_per_formula_unit": 18.2, "static_permittivity_tensor": [[14.9, 0, 1.4], [0, 12.0, 0], [1.4, 0, 11.3]], "electronic_permittivity_tensor": [[4.62, 0, 0], [0, 4.35, 0], [0, 0, 4.44]], "born_charges_e": [{"site": "Hf", "mean": 6.28, "tensor": [[7.14, 0, 1.05], [0, 6.11, 0], [0.51, 0, 5.59]]}, {"site": "Mo", "mean": 4.97, "tensor": [[4.95, 1.11, -0.32], [1.14, 4.89, 0.51], [-0.17, 0.93, 5.07]]}, {"site": "O1", "mean": -2.52, "tensor": [[-2.03, -1.11, -0.43], [-0.98, -2.65, -1.29], [-0.36, -1.51, -2.88]]}, {"site": "O2", "mean": -1.13, "tensor": [[-0.59, 0.23, -0.11], [0.31, -2.11, 0.5], [-0.2, 0.51, -0.71]]}, {"site": "O3", "mean": -2.17, "tensor": [[-4.1, -1.22, 0.29], [-1.28, -1.45, -0.01], [0.52, -0.12, -0.96]]}, {"site": "O4", "mean": -2.29, "tensor": [[-1.8, -1.0, 0.06], [-0.98, -1.74, -0.5], [-0.05, -0.67, -3.32]]}], "infrared_active_frequencies_cm-1": [69, 80, 106, 133, 156, 180, 180, 190, 242, 263, 308, 321, 329, 329, 358, 360, 367, 389, 417, 418, 490, 554, 561, 589, 714, 767, 828, 857, 980, 1010], "permittivity_that_each_adds": [0.07, 0.33, 0.02, 0.51, 0.39, 0.45, 0.5, 0.65, 0.03, 1.5, 0.11, 0.12, 0.06, 0.13, 0.15, 0.17, 0.34, 0.07, 0.24, 0.02, 0.17, 0.08, 1.1, 0.33, 0.3, 0.07, 0.23, 0.01, 0.09, 0.01], "other_optical_frequencies_cm-1": [70, 107, 111, 125, 138, 142, 164, 171, 188, 221, 226, 248, 261, 263, 306, 326, 334, 346, 366, 383, 403, 437, 442, 579, 594, 708, 720, 735, 748, 834, 886, 1002, 1026], "highest_polar_longitudinal_frequency_cm-1": 1023}, "ground_state": {"method": "r²SCAN", "program": "dft", "energy_above_hull_meV_per_atom": 0, "magnetic_order": "none"}, "notes_on_the_results": {"notes": ["Of the 8.26 that the ions add to the mean permittivity, 1.50 comes from the vibration at 263 cm⁻¹ (kinetic energy 64% O, 23% Hf and 13% Mo) and 1.10 from that at 561 cm⁻¹ (79% O and 20% Mo). The lowest vibration that adds 0.1 or more is at 80 cm⁻¹ (44% O, 44% Mo and 11% Hf), and adds 0.33. The polar vibrations' mean frequency, weighted by what each adds and taken over inverse squares, is 210 cm⁻¹. That leaves out those under 80 cm⁻¹, which together add only 0.07.", "The lowest optical vibration's kinetic energy is 51% Mo, 35% O and 14% Hf, and the highest one's 86% O and 14% Mo.", "The structure's symmetry forbids piezoelectricity."]}, "run_times": {"this_property": ["r²SCAN DFPT Γ-point phonons, permittivity and Born charges with their ground state (22 atoms, 36 k-points, 4×4×4 k-mesh for the field's response in a reduced basis): 21 min on 16 vCPUs (Intel Xeon)."]}}